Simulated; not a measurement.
{"formula": "In2VF4", "space_group": "I4/mmm", "property": "orbital make-up of the electronic states", "method": {"name": "r²SCAN+U (U = 1 eV on V), with Löwdin's projections of the states", "program": "our DFT code", "known_error": "In our tests on eleven compounds of Cr to Ni, VASP's U, which acts on other orbitals than our DFT code's, gave the d states 1 to 9 points more of the valence edge, in one made the lowest empty state another band's, and moved the d states' centre up by up to 0.4 eV and the anion's p down by up to 0.6 in the five where those were compared, while another choice of orbitals often changes a share by 10 to 60% of itself."}, "notes": ["Our DFT code projects the states on free atoms' orbitals, made orthogonal by Löwdin's method, and our own script averages over energy, so counts and shares are approximate.", "A shell's centre is the mean energy of the middle 80% of its filled states, over all its element's atoms, and its marks are the means around their 10% and 90% points. Its count includes its share of the bonds, so a formally empty shell has one too.", "What a shell has below the lowest energy that is counted, as in the 2s bands of N, O and F, is left out, so its count can be short.", "Energies are from the valence-band top, and states are counted down to −12 eV, or −17 for In 5s. A shell may have gaps between its marks, so its centre is a mean and needn't be a level. Weight in a distant band can pull a mark far out, and the centre too.", "The U lowers the filled states of the shell that it acts on and raises the empty ones, so these figures depend on its size.", "The shares of the highest filled and the lowest empty state are means over any states that are degenerate with them. Those within 0.3 eV can differ, since a flatter band nearby can outweigh that state.", "The rest of the states lies in shells that aren't named, such as most elements' outer s, or in no orbital, as between the atoms. Most metals' empty p shells aren't projected on, so their neighbours' counts and shares take in part of that weight.", "These states are calculated without spin–orbit coupling, which would split In 5p.", "The remaining notes are on the crystal's structure and ground state.", "In our tests on five chlorides and bromides, the gap in r²SCAN with a U was up to 1.5 eV too narrow. We have tested no fluoride, whose gap may be several eV too narrow.", "r²SCAN+U can choose the wrong magnetic order, or give one to a crystal that really has none."], "values": {"filled_shells": {"In 5s": {"electrons_per_atom": 1.8, "centre_eV": -3.68, "lower_mark_eV": -7.3, "upper_mark_eV": -2.3}, "In 5p": {"electrons_per_atom": 0.5, "centre_eV": -5.85, "lower_mark_eV": -7.2, "upper_mark_eV": -2.9}, "V 3d": {"electrons_per_atom": 3.4, "centre_eV": -0.81, "lower_mark_eV": -6.8, "upper_mark_eV": 0.0}, "F 2p": {"electrons_per_atom": 5.6, "centre_eV": -6.09, "lower_mark_eV": -7.4, "upper_mark_eV": -4.7}}, "shares_within_0.3_eV_of_the_valence_band_top_percent": {"V 3d": 91, "F 2p": 8, "In 5p": 1}, "shares_within_0.3_eV_of_the_conduction_band_bottom_percent": {"In 5p": 82, "F 2p": 3, "In 5s": 3, "V 3d": 2, "the rest": 10}, "shares_of_the_highest_filled_state_percent": {"V 3d": 91, "F 2p": 9}, "shares_of_the_lowest_empty_state_percent": {"In 5p": 84, "F 2p": 2, "In 5s": 2, "V 3d": 1, "the rest": 11}}, "structure": {"cell": {"a": 4.139, "c": 13.798}, "sites": [["In", "4e", 0, 0, 0.3476], ["V", "2a", 0, 0, 0], ["F", "4c", 0, 0.5, 0], ["F", "4e", 0, 0, 0.1506]], "relaxed_in": "r²SCAN+U (U = 1 eV on V)", "starting_structure": "a calculated one from the Alexandria database"}, "ground_state": {"method": "r²SCAN+U", "program": "our DFT code", "energy_above_hull_meV_per_atom": 121, "magnetic_order": "antiferromagnetic"}, "run_times": {"this_property": ["Our DFT code, r²SCAN+U single point with density of states (14 atoms, 180 k-points, 1,210-point k-mesh for the density of states, spin-polarised): 47 s on 16 vCPUs (AMD EPYC)."]}}